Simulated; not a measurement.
{"formula": "Nb3Br8", "space_group": "R-3m", "property": "the optical frequencies, with the atoms that move in each", "method": {"name": "lattice dynamics at Γ, starting from the crystal as relaxed in MS2", "program": "VASP 6.6.1", "run_in": "MS2", "as_run": ["VASP calculated the vibrations at Γ from displacements in MS2, for the relaxed crystal, in its magnetic order."], "in_general": "The harmonic frequencies at the zone centre of the primitive cell are calculated in the ground state's own method and magnetic order, for a metal or an insulator. They leave out the longitudinal shift, anharmonicity and the rest of the zone, so they can't show that a crystal is stable. Against 15 or more crystals' measurements, r²SCAN's and HSE06's highest frequency was typically 2 or 3% off, more if soft. Our DFT code gives the force constants, or VASP the forces on displaced atoms, from which our own scripts take them. The scripts impose the crystal's symmetry and the acoustic sum rule, and find the modes."}, "notes": ["VASP calculated the vibrations at Γ from displacements in MS2, for the relaxed crystal, in its magnetic order."], "caution": "Some of these results are doubtful; see the notes after them.", "values": {"lowest_optical_vibration_at_Γ_in_cm⁻¹": 11, "highest_vibration_at_Γ_without_the_longitudinal_shift_in_cm⁻¹": 307}, "structure": {"cell": {"a": 7.105, "c": 41.339}, "sites": [["Nb", "18h", 0.1345, 0.8655, 0.4155], ["Br", "6c", 0, 0, 0.2174], ["Br", "6c", 0, 0, 0.3677], ["Br", "18h", 0.1644, 0.8356, 0.9523], ["Br", "18h", 0.1651, 0.8349, 0.5421]], "relaxed_in": "MS2", "starting_structure": "a measured one from the Crystallography Open Database"}, "notes_on_the_results": {"notes": ["Optical vibrations at Γ in cm⁻¹, each with the element that has the largest share of its kinetic energy: 11 (×2, 69% Br), 23 (69% Br), 66 (×2, 99% Br), 66 (×2, 99% Br), 80 (×2, 90% Br), 82 (×2, 90% Br), 86 (72% Br), 87 (72% Br), 116 (×2, 84% Br), 116 (97% Br), 117 (×2, 85% Br), 117 (97% Br), 120 (100% Br), 122 (100% Br), 131 (×2, 89% Br), 131 (×2, 89% Br), 138 (100% Br), 138 (100% Br), 138 (94% Br), 139 (93% Br), 143 (×2, 94% Br), 143 (×2, 93% Br), 157 (×2, 89% Br), 158 (×2, 88% Br), 168 (96% Br), 169 (96% Br), 173 (×2, 95% Br), 173 (×2, 96% Br), 196 (88% Br), 198 (89% Br), 202 (×2, 61% Nb), 202 (×2, 62% Nb), 216 (72% Nb), 217 (72% Nb), 247 (×2, 78% Nb), 248 (×2, 78% Nb), 274 (83% Nb), 274 (84% Nb), 279 (×2, 70% Nb), 280 (×2, 70% Nb), 303 (61% Nb), 307 (60% Nb). In a polar crystal these are the transverse frequencies.", "The lowest frequency is too near zero to tell whether the crystal would distort, since for such a vibration a real one under 20 cm⁻¹ can't be told from an imaginary one.", "Each element's frequency in cm⁻¹, if one of its atoms moved in every primitive cell, all in step, with the other atoms held, as a root mean square over sites and directions: Nb 220 and Br 146. The root mean square of all the frequencies at Γ, with the three acoustic ones as zero, is 170 cm⁻¹."], "on_the_method": {"caveats": ["The lowest frequency is too near zero to tell whether the crystal would distort, since for such a vibration a real one under 20 cm⁻¹ can't be told from an imaginary one."]}}, "run_times": {"this_calculation": ["VASP, MS2 forces in one displaced cell for Γ phonons, 16 runs (22 atoms, 81 k-points, spin-polarised): 18 to 68 min each on 16 vCPUs (AMD EPYC), summing to 9.6 h."]}}